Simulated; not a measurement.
{"formula": "Pd2N2F3", "space_group": "C2/m", "property": "altermagnetism and spin splitting", "method": {"name": "r²SCAN+rVV10", "program": "dft", "known_error": "Its classing of a given order agreed with a second analysis for all 137 antiferromagnets in our tests, so it is as sure as the calculated order and structure."}, "notes": ["In the calculated order, spins are opposed in all of the Pd–Pd pairs at 3.08 Å and in none at 3.14 Å. The real crystal's pattern can be another.", "The remaining notes are on the crystal's structure and ground state.", "Without a U, the gap in r²SCAN+rVV10 of a compound with moments on an open d shell can be several times too narrow.", "r²SCAN+rVV10 can choose the wrong magnetic order, or give one to a crystal that really has none."], "caution": "The crystal's structure or ground state is in some doubt; see the notes after the results.", "structure": {"cell": {"a": 6.68, "b": 5.425, "c": 6.08, "beta": 106.27}, "sites": [["Pd", "4i", 0.2585, 0, 0.8833], ["N", "4i", 0.0663, 0, 0.5789], ["F", "2a", 0, 0, 0], ["F", "4i", 0.4612, 0, 0.2057]], "relaxed_in": "r²SCAN+rVV10", "starting_structure": "a calculated one from the Alexandria database"}, "values": {"is_altermagnet": false, "largest_spin_moment_within_a_sphere_μB": 0.34}, "ground_state": {"method": "r²SCAN+rVV10", "program": "dft", "energy_above_hull_meV_per_atom": 158, "magnetic_order": "antiferromagnetic"}, "notes_on_the_results": {"notes": ["It isn't an altermagnet, since a translation takes one spin's atoms to the other's, which makes the two spins' bands the same at every k-point. None of the orders that were searched is one.", "The remaining notes are on the crystal's structure and ground state.", "The crystal's relaxation began in space group P-1 with 7 atoms in the primitive cell, and ended within 0.03 Å of the higher symmetry of space group C2/m.", "The crystal's strongest bonds, judged by their lengths, formed layers before its relaxation, and now form a three-dimensional network."]}}